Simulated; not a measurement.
{"formula": "SrSeO3", "space_group": "P2_1/m", "property": "point defect", "of": {"defect": "Li on Sr's site"}, "method": {"name": "HSE06 supercell at one k-point, with the atoms held where r²SCAN left them after a search in PBEsol, and corrected for its size", "program": "VASP 6.6.1, with our DFT code for the band gap and the permittivities, and pydefect 0.10.1 for the correction", "known_error": "Only two deep acceptors' levels were checked, which were 0.06 and 0.13 eV deeper than measured; it binds localised holes less deeply than our study in r²SCAN, by up to 2 eV in the widest gaps."}, "notes": ["Charges from +1 to −1 were calculated, in a supercell of 60 atoms whose images lie 10.5 Å apart. There, at one mean-value k-point, away from Γ, VASP relaxed ten defect structures with PBEsol, and then, with r²SCAN, the best at each charge that the defect held. A relaxation stops, often at its first step in the second functional, once it is predicted to gain under 4 meV more in the first or 8 meV in the second, and that gain is counted. One that runs out of steps may have up to 50 meV left. The size correction (after Kumagai and Oba) uses a static permittivity of 7.7 to 18.5 by axis.", "Only the nearest neighbours are listed, so longer bonds may be left out.", "The remaining notes are on the crystal's structure and ground state.", "The gap in r²SCAN is typically 20 to 30% too narrow, by our tests."], "caution": "Some of these results are doubtful; see the notes after them.", "values": {"host_band_gap_eV": 5.15, "stable_charges": [0, -1], "further_charges_may_be_stable": true, "transition_levels": [{"charges": "0/-1", "above_valence_band_eV": 0.7, "below_conduction_band_eV": 4.45}]}, "structure": {"cell": {"a": 4.469, "b": 5.476, "c": 6.55, "beta": 107.23}, "sites": [["Sr", "2e", 0.1563, 0.25, 0.2997], ["Se", "2e", 0.4326, 0.25, 0.8422], ["O", "2e", 0.8275, 0.25, 0.8899], ["O", "4f", 0.3222, 0.0103, 0.6708]], "relaxed_in": "r²SCAN", "starting_structure": "a measured one from the Crystallography Open Database"}, "ground_state": {"method": "r²SCAN", "program": "our DFT code", "energy_above_hull_meV_per_atom": 0, "magnetic_order": "none"}, "notes_on_the_results": {"notes": ["VASP then ran HSE06 on two of the defect's structures and on the perfect cell, with the atoms held. Those are the states that were stable in r²SCAN or might become so, and the hybrid hasn't tested any other charge. The valence-band top is the perfect cell's highest level, moved by r²SCAN's step from its k-point to the true top, and the gap of 5.1 eV is HSE06's by our DFT code.", "As the Fermi level rises through the gap, the defect's charge goes from 0 to −1. (0/−1) lies 0.70 eV above the valence-band top and 4.45 eV below the conduction-band bottom. No positive state was found to be stable in the gap (but no starting structure put a second hole into the first one's distortion).", "Counting from the valence-band top, the study from r²SCAN's energies, in the same gap, has (0/−1) at 1.28 eV. That study's energy at a charge of 0 isn't plain r²SCAN's, whose self-interaction tends to spread a carrier. The trapped hole's energy is taken from its orbital, as calculated in the same structure without that carrier.", "At a charge of −1, it has 4 O at 2.01 to 2.35 Å, where Sr had 9 O at 2.62 to 3.02 Å (of which 5 O are now 3.42 to 3.80 Å away), and lies 1.0 Å off the site. At a charge of 0, with one unpaired electron and 87% of the atoms' spin on three O and one Se, it has 5 O at 2.02 to 3.19 Å, where Sr had 9 O at 2.62 to 3.02 Å (of which 4 O are now 3.39 to 3.71 Å away), and lies 1.0 Å off the site.", "With self-interaction taken out, the study in r²SCAN traps a hole 1.28 eV from the valence-band top, at a charge of 0. Methods can differ by half an eV or more on such a carrier, even on one structure.", "HSE06 often makes so wide a gap too narrow, by a few tenths of an eV or, in the widest, by over 2 eV, so levels may lie further from one edge or both than is given, and one just inside the true gap may be missed."]}, "run_times": {"this_property": ["Our DFT code, r²SCAN single point (10 atoms, 60 k-points): 7 s on 4 vCPUs (AMD EPYC).", "Our DFT code, HSE06 single point with band energies (10 atoms, 36 k-points, bands at 2 k-points): 23 s on 16 vCPUs (AMD EPYC).", "Our DFT code, r²SCAN single point with band energies (10 atoms, 144 k-points, bands at 4 k-points): 6 s on 4 vCPUs (AMD EPYC).", "Our DFT code, r²SCAN DFPT Γ-point phonons, permittivity and Born charges with their ground state (10 atoms, 60 k-points, further k-points of its own for the field's response): 18 s on 16 vCPUs (AMD EPYC).", "pydefect, finite-size charge corrections, 23 runs: 2 to 3 s each on 4 vCPUs, summing to 47 s.", "Its runs, timed or not, include those on the perfect crystal, and the semilocal search for the defect's structures."]}}